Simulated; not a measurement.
{"series": "dissociative adsorption, as the crystal changes (reaction: PH₂C(CH₃)₃(g) → PHC(CH₃)₃* + H*; face: (111)B-2×2; cover of the other sites: none; at two atoms of one trimer (bare As and bare As))", "what_changes": "the crystal", "about": "These values are gathered from the members' own records, and the series may have further members that aren't given here. A pair of members is compared in the methods that have both. The methods disagree on it if two put it in opposite orders, each by more than any stated margin, and it's otherwise too close to tell if one is within that margin. Signs are counted likewise. A percentage is null where the mean size is within the margin. Agreement between methods doesn't show that they're right.", "quantities": [{"quantity": "the barrier from the lowest earlier minimum on the surface to the saddle, in eV", "methods_and_checks": ["Plane-wave PAW DFT on slabs in the DFT code, with no zero-point terms. A learned potential proposed the structures, r²SCAN+rVV10 converged them, and any other method is a single point on those. This sort of step missed our check against measurements. Against 3 measured activation energies of hydrides' and HCl's sticking on Si(001) and Ge(001), with zero-point terms added and the lowest of our mechanisms for each, r²SCAN+rVV10 was off by 0.33 eV on average (98% of their mean size), and too low in each. On the same structures the error was 0.26 eV (77%) in HSE06-D3(BJ), 0.21 eV (62%) in rev-vdW-DF2, 0.19 eV (57%) in RPBE. An apparent activation energy of sticking is only a rough measure of the saddle's energy from the gas. RPBE has no dispersion term, so can put a state that dispersion binds, as it does a large adsorbed molecule, far too high. The methods' agreement is therefore also counted without it."], "members": [{"member": "GaAs", "r²SCAN+rVV10": 2.27, "HSE06-D3(BJ)": 2.43, "rev-vdW-DF2": 2.11, "RPBE": 2.06, "ωB97M-V": 2.88}, {"member": "InAs", "note": "Its own record lists a doubt.", "r²SCAN+rVV10": 1.39, "HSE06-D3(BJ)": 1.44, "rev-vdW-DF2": 1.31, "RPBE": 1.45}], "agreement": {"margin": 0.03, "all methods but RPBE": {"on_each_member's_sign": {"agree": 2, "disagree": 0}, "on_each_pair's_order": {"agree": 1, "disagree": 0}}, "all methods": {"on_each_member's_sign": {"agree": 2, "disagree": 0}, "on_each_pair's_order": {"agree": 1, "disagree": 0}}, "HSE06-D3(BJ) against r²SCAN+rVV10": {"on_each_member's_sign": {"agree": 2, "disagree": 0}, "on_each_pair's_order": {"agree": 1, "disagree": 0}, "mean_difference": 0.105, "mean_absolute_difference_as_percent_of_the_mean_size": 5.7, "mean_absolute_difference_in_changes_between_members_as_percent_of_their_mean_size": 12.5}, "rev-vdW-DF2 against r²SCAN+rVV10": {"on_each_member's_sign": {"agree": 2, "disagree": 0}, "on_each_pair's_order": {"agree": 1, "disagree": 0}, "mean_difference": -0.12, "mean_absolute_difference_as_percent_of_the_mean_size": 6.6, "mean_absolute_difference_in_changes_between_members_as_percent_of_their_mean_size": 9.1}, "RPBE against r²SCAN+rVV10": {"on_each_member's_sign": {"agree": 2, "disagree": 0}, "on_each_pair's_order": {"agree": 1, "disagree": 0}, "mean_difference": -0.075, "mean_absolute_difference_as_percent_of_the_mean_size": 7.4, "mean_absolute_difference_in_changes_between_members_as_percent_of_their_mean_size": 30.7}}}, {"quantity": "the largest rise on the whole way from the reactants to the products, any desorption included, in eV", "methods_and_checks": ["Plane-wave PAW DFT on slabs in the DFT code, with no zero-point terms. A learned potential proposed the structures, r²SCAN+rVV10 converged them, and any other method is a single point on those. This sort of step missed our check against measurements. Against 3 measured activation energies of hydrides' and HCl's sticking on Si(001) and Ge(001), with zero-point terms added and the lowest of our mechanisms for each, r²SCAN+rVV10 was off by 0.33 eV on average (98% of their mean size), and too low in each. On the same structures the error was 0.26 eV (77%) in HSE06-D3(BJ), 0.21 eV (62%) in rev-vdW-DF2, 0.19 eV (57%) in RPBE. An apparent activation energy of sticking is only a rough measure of the saddle's energy from the gas. RPBE has no dispersion term, so can put a state that dispersion binds, as it does a large adsorbed molecule, far too high. The methods' agreement is therefore also counted without it."], "members": [{"member": "GaAs", "r²SCAN+rVV10": 2.27, "HSE06-D3(BJ)": 2.43, "rev-vdW-DF2": 2.11, "RPBE": 2.34, "ωB97M-V": 2.88}, {"member": "InAs", "note": "Its own record lists a doubt.", "r²SCAN+rVV10": 1.39, "HSE06-D3(BJ)": 1.44, "rev-vdW-DF2": 1.31, "RPBE": 1.68}], "agreement": {"margin": 0.03, "all methods but RPBE": {"on_each_member's_sign": {"agree": 2, "disagree": 0}, "on_each_pair's_order": {"agree": 1, "disagree": 0}}, "all methods": {"on_each_member's_sign": {"agree": 2, "disagree": 0}, "on_each_pair's_order": {"agree": 1, "disagree": 0}}, "HSE06-D3(BJ) against r²SCAN+rVV10": {"on_each_member's_sign": {"agree": 2, "disagree": 0}, "on_each_pair's_order": {"agree": 1, "disagree": 0}, "mean_difference": 0.105, "mean_absolute_difference_as_percent_of_the_mean_size": 5.7, "mean_absolute_difference_in_changes_between_members_as_percent_of_their_mean_size": 12.5}, "rev-vdW-DF2 against r²SCAN+rVV10": {"on_each_member's_sign": {"agree": 2, "disagree": 0}, "on_each_pair's_order": {"agree": 1, "disagree": 0}, "mean_difference": -0.12, "mean_absolute_difference_as_percent_of_the_mean_size": 6.6, "mean_absolute_difference_in_changes_between_members_as_percent_of_their_mean_size": 9.1}, "RPBE against r²SCAN+rVV10": {"on_each_member's_sign": {"agree": 2, "disagree": 0}, "on_each_pair's_order": {"agree": 1, "disagree": 0}, "mean_difference": 0.18, "mean_absolute_difference_as_percent_of_the_mean_size": 9.8, "mean_absolute_difference_in_changes_between_members_as_percent_of_their_mean_size": 25.0}}}, {"quantity": "the saddle's energy from the gas, in eV", "methods_and_checks": ["Plane-wave PAW DFT on slabs in the DFT code, with no zero-point terms. A learned potential proposed the structures, r²SCAN+rVV10 converged them, and any other method is a single point on those. This sort of step missed our check against measurements. Against 3 measured activation energies of hydrides' and HCl's sticking on Si(001) and Ge(001), with zero-point terms added and the lowest of our mechanisms for each, r²SCAN+rVV10 was off by 0.33 eV on average (98% of their mean size), and too low in each. On the same structures the error was 0.26 eV (77%) in HSE06-D3(BJ), 0.21 eV (62%) in rev-vdW-DF2, 0.19 eV (57%) in RPBE. An apparent activation energy of sticking is only a rough measure of the saddle's energy from the gas. RPBE has no dispersion term, so can put a state that dispersion binds, as it does a large adsorbed molecule, far too high. The methods' agreement is therefore also counted without it."], "members": [{"member": "GaAs", "r²SCAN+rVV10": 1.85, "HSE06-D3(BJ)": 1.8, "rev-vdW-DF2": 1.7, "RPBE": 2.34, "ωB97M-V": 2.36}, {"member": "InAs", "note": "Its own record lists a doubt.", "r²SCAN+rVV10": 0.96, "HSE06-D3(BJ)": 0.84, "rev-vdW-DF2": 0.93, "RPBE": 1.68}], "agreement": {"margin": 0.03, "all methods but RPBE": {"on_each_member's_sign": {"agree": 2, "disagree": 0}, "on_each_pair's_order": {"agree": 1, "disagree": 0}}, "all methods": {"on_each_member's_sign": {"agree": 2, "disagree": 0}, "on_each_pair's_order": {"agree": 1, "disagree": 0}}, "HSE06-D3(BJ) against r²SCAN+rVV10": {"on_each_member's_sign": {"agree": 2, "disagree": 0}, "on_each_pair's_order": {"agree": 1, "disagree": 0}, "mean_difference": -0.085, "mean_absolute_difference_as_percent_of_the_mean_size": 6.0, "mean_absolute_difference_in_changes_between_members_as_percent_of_their_mean_size": 7.9}, "rev-vdW-DF2 against r²SCAN+rVV10": {"on_each_member's_sign": {"agree": 2, "disagree": 0}, "on_each_pair's_order": {"agree": 1, "disagree": 0}, "mean_difference": -0.09, "mean_absolute_difference_as_percent_of_the_mean_size": 6.4, "mean_absolute_difference_in_changes_between_members_as_percent_of_their_mean_size": 13.5}, "RPBE against r²SCAN+rVV10": {"on_each_member's_sign": {"agree": 2, "disagree": 0}, "on_each_pair's_order": {"agree": 1, "disagree": 0}, "mean_difference": 0.605, "mean_absolute_difference_as_percent_of_the_mean_size": 43.1, "mean_absolute_difference_in_changes_between_members_as_percent_of_their_mean_size": 25.8}}}, {"quantity": "the adsorption energy, in eV", "methods_and_checks": ["Plane-wave PAW DFT on slabs in the DFT code, with no zero-point terms. A learned potential proposed the structures, r²SCAN+rVV10 converged them, and any other method is a single point on those. This sort of step missed our check against measurements. Against 3 measured activation energies of hydrides' and HCl's sticking on Si(001) and Ge(001), with zero-point terms added and the lowest of our mechanisms for each, r²SCAN+rVV10 was off by 0.33 eV on average (98% of their mean size), and too low in each. On the same structures the error was 0.26 eV (77%) in HSE06-D3(BJ), 0.21 eV (62%) in rev-vdW-DF2, 0.19 eV (57%) in RPBE. An apparent activation energy of sticking is only a rough measure of the saddle's energy from the gas. RPBE has no dispersion term, so can put a state that dispersion binds, as it does a large adsorbed molecule, far too high. The methods' agreement is therefore also counted without it."], "members": [{"member": "GaAs", "r²SCAN+rVV10": -0.42, "HSE06-D3(BJ)": -0.62, "rev-vdW-DF2": -0.41, "RPBE": 0.28, "ωB97M-V": -0.52}, {"member": "InAs", "note": "Its own record lists a doubt.", "r²SCAN+rVV10": -0.43, "HSE06-D3(BJ)": -0.6, "rev-vdW-DF2": -0.38, "RPBE": 0.23}], "agreement": {"margin": 0.03, "all methods but RPBE": {"on_each_member's_sign": {"agree": 2, "disagree": 0}, "on_each_pair's_order": {"agree": 0, "disagree": 0, "too_close_to_tell": 1}}, "all methods": {"on_each_member's_sign": {"agree": 0, "disagree": 2}, "on_each_pair's_order": {"agree": 0, "disagree": 0, "too_close_to_tell": 1}}, "HSE06-D3(BJ) against r²SCAN+rVV10": {"on_each_member's_sign": {"agree": 2, "disagree": 0}, "on_each_pair's_order": {"agree": 0, "disagree": 0, "too_close_to_tell": 1}, "mean_difference": -0.185, "mean_absolute_difference_as_percent_of_the_mean_size": 43.5, "mean_absolute_difference_in_changes_between_members_as_percent_of_their_mean_size": null}, "rev-vdW-DF2 against r²SCAN+rVV10": {"on_each_member's_sign": {"agree": 2, "disagree": 0}, "on_each_pair's_order": {"agree": 0, "disagree": 0, "too_close_to_tell": 1}, "mean_difference": 0.03, "mean_absolute_difference_as_percent_of_the_mean_size": 7.1, "mean_absolute_difference_in_changes_between_members_as_percent_of_their_mean_size": null}, "RPBE against r²SCAN+rVV10": {"on_each_member's_sign": {"agree": 0, "disagree": 2}, "on_each_pair's_order": {"agree": 0, "disagree": 0, "too_close_to_tell": 1}, "mean_difference": 0.68, "mean_absolute_difference_as_percent_of_the_mean_size": 160.0, "mean_absolute_difference_in_changes_between_members_as_percent_of_their_mean_size": null}}}, {"quantity": "the reaction energy, in eV", "methods_and_checks": ["Plane-wave PAW DFT on slabs in the DFT code, with no zero-point terms. A learned potential proposed the structures, r²SCAN+rVV10 converged them, and any other method is a single point on those. This sort of step missed our check against measurements. Against 3 measured activation energies of hydrides' and HCl's sticking on Si(001) and Ge(001), with zero-point terms added and the lowest of our mechanisms for each, r²SCAN+rVV10 was off by 0.33 eV on average (98% of their mean size), and too low in each. On the same structures the error was 0.26 eV (77%) in HSE06-D3(BJ), 0.21 eV (62%) in rev-vdW-DF2, 0.19 eV (57%) in RPBE. An apparent activation energy of sticking is only a rough measure of the saddle's energy from the gas. RPBE has no dispersion term, so can put a state that dispersion binds, as it does a large adsorbed molecule, far too high. The methods' agreement is therefore also counted without it."], "members": [{"member": "GaAs", "r²SCAN+rVV10": -0.26, "HSE06-D3(BJ)": -0.54, "rev-vdW-DF2": -0.19, "RPBE": 0.78, "ωB97M-V": -0.35}, {"member": "InAs", "note": "Its own record lists a doubt.", "r²SCAN+rVV10": -0.4, "HSE06-D3(BJ)": -0.66, "rev-vdW-DF2": -0.3, "RPBE": 0.58}], "agreement": {"margin": 0.03, "all methods but RPBE": {"on_each_member's_sign": {"agree": 2, "disagree": 0}, "on_each_pair's_order": {"agree": 1, "disagree": 0}}, "all methods": {"on_each_member's_sign": {"agree": 0, "disagree": 2}, "on_each_pair's_order": {"agree": 1, "disagree": 0}}, "HSE06-D3(BJ) against r²SCAN+rVV10": {"on_each_member's_sign": {"agree": 2, "disagree": 0}, "on_each_pair's_order": {"agree": 1, "disagree": 0}, "mean_difference": -0.27, "mean_absolute_difference_as_percent_of_the_mean_size": 81.8, "mean_absolute_difference_in_changes_between_members_as_percent_of_their_mean_size": 14.3}, "rev-vdW-DF2 against r²SCAN+rVV10": {"on_each_member's_sign": {"agree": 2, "disagree": 0}, "on_each_pair's_order": {"agree": 1, "disagree": 0}, "mean_difference": 0.085, "mean_absolute_difference_as_percent_of_the_mean_size": 25.8, "mean_absolute_difference_in_changes_between_members_as_percent_of_their_mean_size": 21.4}, "RPBE against r²SCAN+rVV10": {"on_each_member's_sign": {"agree": 0, "disagree": 2}, "on_each_pair's_order": {"agree": 1, "disagree": 0}, "mean_difference": 1.01, "mean_absolute_difference_as_percent_of_the_mean_size": 306.1, "mean_absolute_difference_in_changes_between_members_as_percent_of_their_mean_size": 42.9}}}]}